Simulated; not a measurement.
{"formula": "Eu", "space_group": "Im-3m", "property": "relaxed structure and ground state", "method": {"name": "vdW-DF2", "program": "VASP 6.6.1", "in_general": "The crystal is relaxed with density functional theory in VASP, a plane-wave PAW code, using vdW-DF2, a nonlocal van der Waals functional, with spin. DFT starts from a learned potential's guess (PET-MAD or PET-OMat) where that lies near the starting structure, and from the starting structure too where the guess goes far. A few collinear magnetic orders are tried wherever a moment survives, and the relaxation keeps the starting symmetry unless such an order lowers it. All this is at 0 K, for perfectly ordered crystals, without zero-point energy, spin–orbit coupling or a Hubbard U. VASP gives the energies, forces and stresses, and our own optimiser moves the atoms and the cell, with the stress corrected for the finite cutoff."}, "notes": ["Eu's 4f electrons are in the valence. Functionals often place such levels poorly, and we haven't tested vdW-DF2 on them."], "caution": "Some of these results are doubtful; see the notes after them.", "values": {"volume_Å3_per_atom": 43.44, "density_g_per_cm3": 5.81, "formation_energy_eV_per_atom": 0.0, "band_gap_eV": 0.0, "magnetic_order": "antiferromagnetic", "net_spin_moment_μB_per_formula_unit": 0.0, "largest_atomic_spin_moment_μB": 7.03}, "structure": {"cell": {"a": 4.429}, "sites": [["Eu", "2a", 0, 0, 0]], "relaxed_in": "vdW-DF2", "starting_structure": "a measured one from the Crystallography Open Database", "before_relaxation": {"space_group": "Im-3m", "cell": {"a": 4.551}, "sites": [["Eu", "2a", 0, 0, 0]]}}, "measured": ["Measured at 5 K: a = 4.551 Å (Wyckoff, Crystal Structures, volume 1, 1963; COD 9008534). The relaxed volume is 7.8% smaller."], "notes_on_the_results": {"notes": ["Relaxed Eu: space group Im-3m, 1 atom in the primitive cell, 43.44 Å³ per atom, 5.81 g/cm³", "Neighbours: Eu has 14 Eu (8 at 3.84 and 6 at 4.43 Å).", "Formation energy: 0.000 eV per atom, from bcc Eu (space group Im-3m, antiferromagnetic in vdW-DF2).", "Magnetism: antiferromagnetic, with no net moment. Spins are opposed in 1/4 of the Eu–Eu pairs at 3.84 Å and in 1/3 at 4.43 Å. The spins form (110) layers 3.1 Å apart, two up and two down. The moments within atomic spheres, whose radii are about 0.4 of each atom's shortest bond and so grow with it, are Eu ±7.03 μB.", "This is the lowest state found from five collinear starts. On the structure relaxed from parallel spins, rougher runs with fewer k-points give the states these energies in meV per Eu, by the share of Eu–Eu pairs that are opposed: this order (1/4 at 3.83 Å and 1/3 at 4.42 Å), −11.9; parallel, 0; half at 3.83 Å and 2/3 at 4.42 Å, +3.8; half at 3.83 Å and all at 4.42 Å, +7.3; all at 3.83 Å and none at 4.42 Å, +29. With each relaxed and with the full k-points, this state lies 11.8 meV per Eu below parallel spins.", "By our own fit to the orders' energies, the couplings compete. So a non-collinear order, which this search leaves out, is likely to be lower.", "This order strains the crystal by up to 0.8% and shifts atoms by up to 0.01 Å, which is averaged out in the structure above.", "Band gap (vdW-DF2): none, so it is a metal. The density of states at the Fermi level, averaged over about 0.1 eV, is 1.16 per eV per atom."]}, "run_times": {"this_calculation": ["The learned potential PET-OMat, first guess at the structure, which DFT may not use (1 atom): 11 s on 4 vCPUs (AMD EPYC).", "VASP, vdW-DF2 single point, 9 runs (spin-polarised, light settings): from 19 s (1 atom, 5×5×5 k-mesh) to 3.8 min (4 atoms, 432 k-points) on 16 vCPUs, summing to 11 min.", "The learned potential PET-OMat, finite-difference Hessian to precondition DFT's relaxation, 7 runs: from 8 s (1 atom) to 11 s (2 atoms) on 4 vCPUs (AMD EPYC), summing to 65 s.", "VASP, vdW-DF2 relaxation, 7 runs (spin-polarised): from 82 s (1 atom, 10×10×10 k-mesh, 3 steps) to 28 min (4 atoms, 864 k-points, 3 steps) on 16 vCPUs, summing to 61 min.", "VASP, vdW-DF2 single point with band energies (4 atoms, 864 k-points, bands at 128 k-points, spin-polarised): 6.8 min on 16 vCPUs (AMD EPYC).", "Together these used 21 vCPU-hours."]}}